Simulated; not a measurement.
{"material": "amorphous Zn₇₅Si₁₇Sn₈ oxide", "nominal_atomic_percent": {"O": 55.56, "Si": 7.56, "Sn": 3.56, "Zn": 33.33}, "how_its_cells_were_made": "The learned potential PET-MAD-S 1.6 cooled 6 melts of about 99 atoms (starting temperature 2500 to 3500 K) at 54 to 77 K/ps, with its pressure corrected to DFT's, to 45% of their starting temperature, and then to 300 K in a few ps. VASP, in r²SCAN+rVV10 without spin, then relaxed each glass's atoms and volume at 0 K. Springs kept the hot anions from pairing. So fast a quench leaves more disorder than a real glass has, and the composition may really crystallise or unmix.", "cell": "Number 1 of 6. One cell's values scatter about the glass's.", "atoms_in_the_cell": {"O": 55, "Si": 7, "Sn": 4, "Zn": 33}, "structure": {"method": "A learned potential's quench, last relaxed in r²SCAN+rVV10 by our DFT code.", "cubic_cell_side_angstrom": 10.589, "positions_angstrom": {"O": [[5.25, 0.19, 8.23], [5.6, 9.28, 1.46], [10.19, 5.29, 5.23], [3.09, 9.6, 0.24], [7.68, 6.81, 6.26], [4.67, 3.79, 10.39], [4.88, 1.2, 0.41], [10.01, 1.35, 8.61], [5.22, 7.83, 4.31], [7.53, 6.7, 8.93], [7.08, 1.38, 6.74], [9.25, 3.22, 6.52], [7.24, 2.9, 1.94], [1.58, 3.8, 9.81], [9.97, 2.49, 3.75], [3.25, 9.18, 3.08], [1.11, 1.87, 6.32], [8.09, 0.2, 3.53], [5.01, 8.04, 9.6], [6.25, 9.72, 5.98], [2.5, 1.39, 1.62], [4.99, 0.63, 3.62], [9.47, 10.38, 5.97], [2.01, 7.04, 9.34], [0.63, 8.32, 4.66], [3.88, 3.19, 6.95], [7.56, 4.95, 3.68], [10.22, 2.83, 1.12], [2.67, 2.66, 4.42], [6.37, 2.86, 4.51], [5.06, 4.18, 2.71], [2.41, 5.66, 4.44], [7.03, 6.01, 0.91], [9.95, 5.84, 10.36], [7.73, 9.88, 8.34], [10.39, 9.42, 2.13], [9.67, 7.93, 7.8], [3.85, 6.47, 1.5], [8.14, 8.05, 3.55], [8.78, 0.47, 0.77], [10.42, 9.38, 10.02], [7.78, 3.19, 9.7], [3.3, 0.44, 5.89], [2.11, 3.97, 1.77], [1.1, 4.39, 7.19], [1.28, 0.53, 4.04], [9.34, 5.41, 7.76], [4.04, 5.57, 8.02], [6.42, 4.29, 7.37], [4.92, 5.16, 5.58], [10.24, 5.69, 2.5], [2.59, 1.44, 9.13], [8.31, 8.48, 0.84], [3.39, 8.16, 6.39], [1.15, 9.77, 7.79]], "Si": [[9.51, 9.6, 0.8], [10.14, 4.56, 6.65], [2.09, 1.28, 5.2], [8.48, 6.81, 7.65], [6.57, 3.75, 3.14], [6.62, 10.54, 7.36], [4.85, 4.5, 7.09]], "Sn": [[9.73, 10.04, 7.93], [3.09, 2.65, 0.16], [4.04, 0.05, 1.91], [0.43, 4.62, 0.86]], "Zn": [[1.05, 2.16, 2.69], [4.7, 7.83, 2.51], [3.27, 7.65, 0.08], [4.95, 9.99, 9.95], [2.37, 4.12, 5.71], [3.84, 1.34, 7.58], [6.26, 2.59, 0.21], [7.25, 9.47, 2.4], [7.72, 2.89, 7.75], [6.85, 0.92, 4.78], [9.27, 1.99, 10.22], [8.08, 5.12, 10.01], [1.57, 8.78, 6.26], [1.82, 10.17, 9.53], [6.79, 7.75, 10.36], [6.97, 8.12, 5.07], [4.52, 2.43, 4.18], [3.26, 5.08, 2.82], [9.45, 4.3, 3.72], [1.04, 2.36, 8.23], [3.88, 6.74, 5.18], [0.13, 7.41, 9.46], [4.11, 7.55, 8.02], [5.27, 5.27, 0.86], [6.93, 5.13, 5.57], [9.84, 1.62, 5.52], [1.39, 9.37, 3.12], [9.47, 9.37, 4.26], [8.77, 1.66, 2.39], [8.42, 6.68, 2.19], [0.64, 6.5, 4.1], [2.23, 5.25, 8.68], [4.36, 9.59, 4.98]]}}, "density": {"method": "The volume that VASP's r²SCAN+rVV10 gave after the learned potential's quench.", "known_error": "It was 4% from the measured density (root mean square) in 45 oxide glasses and dense films.", "g_per_cm3": 5.19}, "thermal_conductivity": {"method": "Calculated by the harmonic theory of Allen and Feldman, in r²SCAN+rVV10 without spin, by our plane-wave PAW DFT code. That relaxed the cell's atoms again at its volume, to 0.003 eV/Å, and found its force constants by perturbation theory, at 500 eV and Γ. They were interpolated to 4×4×4 wavevectors, with the long-ranged forces of the Born charges. A mode's diffusivity sums its couplings to the others by the heat flux, and we gave that sum's delta function a Gaussian's standard deviation of 1 meV, which is four spacings of the lower half of the modes. The modes have Bose–Einstein statistics, and the structure is frozen at every temperature. Anharmonicity, the long free paths of sound waves, any electrons' heat and a film's interfaces are left out.", "known_error": "It usually reads low, and it failed its check on films. For about 55 bulk oxide glasses at room temperature, it gave a median 0.8 of the measured value, and 0.65 to 1.1 for eight in ten. About a quarter of those were measured as diffusivities, which we multiplied by our own heat capacities. For 19 oxide and nitride films the median was 0.8 too, but that range was 0.5 to 1.6, and it predicted the changes between one laboratory's films no better than assuming none. In–Zn and In–Ga–Zn oxides read 0.45 to 0.75, and no oxide of Hf or Zr could be checked. Other temperatures are nearly unchecked, and the cold values can be much lower still, as Si₃N₄'s was at 100 K.", "at_300_k_w_per_m_k": 0.739, "along_x_y_and_z_at_300_k_w_per_m_k": [0.719, 0.745, 0.753], "by_temperature_w_per_m_k": {"100 K": 0.454, "150 K": 0.574, "200 K": 0.651, "250 K": 0.703, "300 K": 0.739, "400 K": 0.783, "500 K": 0.808, "600 K": 0.823}}, "dielectric_response": {"method": "Perturbation theory in r²SCAN+rVV10 by our DFT code, on a shifted 2×2×2 mesh, with the ions' part from the harmonic modes at Γ. One soft mode can dominate that part in a cell.", "known_error": "These weren't themselves checked against measurements. In 356 oxide cells both constants were a median 2% above those of a method in VASP, whose static constant erred by about 25% against measured oxides. That one was 1.6 to 1.8 times too high for five of nine films with much La or Zr, and only 0.4 to 0.6 of the four highest measured constants, those of Nb₂O₅, SrTa₂O₆, LaLuO₃ and a bismuth borate.", "electronic_dielectric_constant": 3.71, "static_dielectric_constant": 14.4, "mean_born_charges_e": {"O": -1.95, "Si": 3.17, "Sn": 3.76, "Zn": 2.12}}, "run_times": ["r²SCAN+rVV10 relaxation, perturbation theory with a field and Allen–Feldman sums in our DFT code (99 atoms): 515 s on 16 vCPUs (AMD EPYC)."]}